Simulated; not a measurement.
{"formula": "Bi3S4Cl", "space_group": "C2/m", "property": "refractive index and optical absorption", "method": {"name": "r²SCAN with spin–orbit coupling, by independent particles, with the shift that would give HSE06's gap without the coupling, and without excitons, local fields or phonons", "program": "dft", "known_error": "In our tests it missed 15 measured gaps of compounds of Tl, Pb or Bi by 0.4 eV on average, mostly too low, and eight refractive indices were 4% too high."}, "notes": ["Each transition is smeared by 0.1 eV, which limits how well an onset is placed.", "The remaining notes are on the crystal's structure and ground state.", "The ground state's two gaps alone don't show whether spin–orbit coupling has inverted the bands.", "Without spin–orbit coupling, the gap in r²SCAN+rVV10 of a compound of Pb, Bi or Po can be far wider than the real one, as it is in PbTe and Bi₂Te₃.", "With spin–orbit coupling a gap in r²SCAN+rVV10 is usually too narrow, unless the bands are inverted, so it needn't be nearer the real one than the gap without."], "structure": {"cell": {"a": 12.793, "b": 4.001, "c": 8.308, "beta": 112.88}, "sites": [["Bi", "2a", 0, 0, 0], ["Bi", "4i", 0.2011, 0, 0.7125], ["S", "4i", 0.1707, 0, 0.3329], ["S", "4i", 0.3634, 0, 0.0536], ["Cl", "2d", 0, 0.5, 0.5]], "relaxed_in": "r²SCAN+rVV10", "starting_structure": "a calculated one, made by putting other elements into a structure from the Materials Project or the Crystallography Open Database and relaxing it with the learned potential PET-OMat"}, "values": {"refractive_index_at_long_wavelengths": 3.77, "electronic_permittivity": 14.2, "refractive_index_at_589_nm": 4.48, "refractive_index_at_589_nm_by_polarisation": {"at 44° from c": 4.17, "along b": 4.57, "at 22° from a": 4.7}, "birefringence_at_long_wavelengths": 0.287, "birefringence_at_589_nm": 0.537, "abbe_number": null, "onset_of_direct_absorption_at_1_per_μm_eV": 0.81, "onset_above_band_gap_eV": 0.3, "onset_of_direct_absorption_at_10_per_μm_eV": 1.59, "direct_absorption_at_589_nm_per_μm": 21, "efficiency_of_an_ideal_solar_cell_0.5_μm_thick_by_direct_absorption_percent": 12.2}, "ground_state": {"method": "r²SCAN+rVV10", "program": "dft", "energy_above_hull_meV_per_atom": 11, "magnetic_order": "none"}, "notes_on_the_results": {"notes": ["Every transition is moved up by 0.29 eV, which without the coupling would make the least direct gap 1.36 eV, as in HSE06. The coupling narrows r²SCAN's least direct gap by 0.61 eV, to 0.46 eV, which the shift makes 0.75 eV. It narrows r²SCAN's band gap by 0.61 eV, and the same change turns the 1.12 eV in HSE06 into 0.51 eV.", "Some polarisation reaches 1 per μm at 0.78 eV, and at 0.99 eV all of them do, a spread of 0.21 eV. The first polarisation lies at 12° from a and the last nearly perpendicular to the ab plane, 86° apart.", "Up to 8 eV, the mean ε₂, smoothed by 0.1 eV, has a peak of 17 at 3.1 eV.", "Light of 589 nm lies above the direct gap, so the index there is the real part of a complex one, which we haven't tested and which can change fast with the wavelength. The mean index doesn't rise from 656 nm to 486, where it is 4.26 and 4.17, so it has no Abbe number.", "Sunlight (AM1.5G) offers 66.4 mA/cm² above the band gap of 0.51 eV, of which a film 500 nm thick on a mirror, with no reflection at its front, absorbs 53.8 by direct transitions. With only the radiative loss of a perfect absorber with that gap, a film's efficiency would be 12.2%.", "Without the coupling, by the same functional and shift, absorption would reach 1 per μm at 1.64 eV, which is 0.52 eV above its band gap of 1.12 eV; the spread between polarisations would be 0.32 eV; at 589 nm the absorption would be 11 per μm and the index 4.32; a film's efficiency would be 20.0%."]}, "run_times": {"this_property": ["r²SCAN single point, 2 runs (8 atoms): 4 s (60 k-points) and 15 s (225 k-points) on 4 vCPUs.", "r²SCAN single point with band energies, 2 runs (8 atoms, 60 k-points): 5 s (bands at 26 k-points) and 8 s (bands at 88 k-points) on 4 vCPUs (AMD EPYC).", "HSE06 single point with band energies (8 atoms, 108 k-points, bands at 5 k-points): 15 s on 16 vCPUs (AMD EPYC).", "r²SCAN+SOC single point with band energies (8 atoms, 60 k-points, with a search for the band edges over many further k-points): 13 s on 16 vCPUs (Intel Xeon).", "r²SCAN+SOC ground state and band symmetries (8 atoms, 144 k-points): 17 s on 16 vCPUs (AMD EPYC).", "r²SCAN+SOC single point with independent-particle optics (8 atoms, 375 k-points, 3,000-point k-mesh for the optics, 150 bands): 14 min on 16 vCPUs (Intel Xeon).", "r²SCAN single point with independent-particle optics (8 atoms, 375 k-points, 3,000-point k-mesh for the optics, 75 bands): 2.3 min on 16 vCPUs (Intel Xeon).", "r²SCAN single point with independent-particle optics (8 atoms, 108 k-points, 75 bands, k·p interpolation between the k-points): 29 s on 4 vCPUs (AMD EPYC).", "Together these used 4.6 vCPU-hours."]}}